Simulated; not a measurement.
{"formula": "BaMg2OsH8", "space_group": "P4_2/mmc", "property": "spin–orbit splittings at the band edges", "method": {"name": "r²SCAN with spin–orbit coupling", "program": "dft", "known_error": "In our tests on 11 semiconductors with no atom heavier than tellurium, r²SCAN's split-off energies were typically 5% under the measured ones (in Carrier and Wei, arXiv:cond-mat/0403409), while its gaps are usually too narrow, and its spin splittings have had only one test against measurement (Sakano et al., arXiv:1205.3005)."}, "notes": ["The bands, and so the gap, were made self-consistent with spin–orbit coupling, with no atom moved.", "The crystal has an inversion, which with time reversal keeps every level twofold, so no band's spins are split.", "The remaining notes are on the crystal's structure and ground state.", "The gap in r²SCAN is typically 20 to 30% too narrow, by our tests."], "values": {"r²SCAN_gap_without_the_coupling_eV": 2.52, "r²SCAN_gap_with_the_coupling_eV": 2.42, "valence_top_at": "A", "conduction_bottom_at": "M", "valence_spin_splitting_meV": 0, "valence_spin_splitting_coefficient_α_eV_Å": 0, "conduction_spin_splitting_meV": 0, "conduction_spin_splitting_coefficient_α_eV_Å": 0}, "structure": {"cell": {"a": 4.964, "c": 10.809}, "sites": [["Ba", "2c", 0, 0.5, 0], ["Mg", "4i", 0, 0.5, 0.3604], ["Os", "2e", 0, 0, 0.25], ["H", "4g", 0, 0, 0.0936], ["H", "4k", 0.2498, 0.5, 0.5], ["H", "8n", 0.2436, 0.2436, 0.25]], "relaxed_in": "r²SCAN", "starting_structure": "a measured one from the Crystallography Open Database"}, "ground_state": {"method": "r²SCAN", "program": "dft", "energy_above_hull_meV_per_atom": 0, "magnetic_order": "none"}, "notes_on_the_results": {"notes": ["Without the coupling, neither edge is a threefold level that lies clear of the other bands, so no split-off energy is given."]}, "run_times": {"this_property": ["r²SCAN+SOC single point with band energies (24 atoms, 75 k-points, with a search for the band edges over many further k-points): 31 s on 16 vCPUs (Intel Xeon)."]}}